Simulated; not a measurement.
{"material": "PtIn₂ on ZnTe(001)", "family": "metallic compounds on III–V and II–VI semiconductors", "design": {"semiconductor": "ZnTe", "face": "(001)", "contact": "PtIn2"}, "name": "PtIn₂ on ZnTe(001)", "semiconductor": "ZnTe", "semiconductor_face": "(001)", "contact": "PtIn2", "contact_structure": "relaxed from COD 9009697", "contact_space_group": "Fm-3m", "spin": "none, so any magnetic order is left out", "terminating_element": null, "segregated_element": null, "method": "Periodic cells of alternating semiconductor and contact, each with two interfaces and its own orientation of the contact, which takes the strain. The learned potential PET-MAD chose each cell's endings and arrangement. Our DFT code then relaxed all but the semiconductor's middle in r²SCAN (PAW, 480 eV). A barrier joins r²SCAN's Fermi level to the bulk's HSE06 band edges through the electrostatic potential in that middle, with spin–orbit coupling in the valence edge. It and the interface energy are means of the cell's two interfaces. The interface energy is against the bulk semiconductor and the strained contact, whose strain energy is the learned potential's, at the chemical potentials given, which are in the middle of any range that is left free, and against the pure element for any added atoms. That with no reservoir has each cell at the potentials that favour it least, of those that the two crystals allow. A relaxation has settled once its forces are under 0.12 eV/Å and the next step promises under 0.03 eV, or once they are under 0.35 eV/Å and two steps have gained under 0.03 eV.", "check_against_measurements": {"summary": "This method failed its comparison with measurements on such contacts. Against 47 published barriers of cleanly laid contacts on III–V crystals, nearly all pure metals and two on an antimony-covered face, it was 0.30 eV off (root mean square), and 0.19 eV too low on average. The difference between two contacts on one crystal was 0.22 eV off, which is worse than the 0.17 eV of predicting none, though the difference between two semiconductors under one metal did beat that. These compounds, the ordered alloys and interface energies are unchecked. So these values are this method's, and aren't known to be a real contact's.", "properties": {}}, "notes": ["every interface is clean and at 0 K; the search lets the outer 3 to 4 Å of each crystal mix, which for a reactive metal can take up most or all of the contact, as that may be only 11 Å thick", "the search is short and can miss the lowest arrangement, and the barriers have no image lowering or band bending", "the k-mesh is shifted to leave out the zone's centre, so states at a band's very edge aren't sampled; a negative barrier means that the Fermi level lies in the band, and its size is rough", "VASP supplied the band edges' small steps from the k-mesh to the true extrema, and the spin–orbit shift", "the comparison with measurements above has no II–VI crystal; in a separate one, electron barriers on ZnS, ZnTe and CdTe were nearly 0.4 eV too low"], "caution": "Some of these results are doubtful; see the notes after them.", "electron_barrier_eV": 1.27, "hole_barrier_eV": 0.69, "hse06_band_gap_eV": 1.96, "interface_energy_J_per_m2": 0.71, "interface_energy_with_no_reservoir_J_per_m2": 1.29, "values_are": "means over the cells", "cells_without_a_result": 0, "barrier_standard_error_eV": 0.1, "barrier_standard_error_is": "from the 0.14 eV by which such a contact's cells usually scatter", "chemical_potentials_against_the_elements_eV": {"Zn": -0.57, "Te": -0.57, "Pt": -0.91, "In": -0.46}, "cells": [{"contact_face": "(100)", "contact_strains_percent": [-4.5, -4.5], "area_angstrom2": 37.4, "formula": "In16Pt10Te16Zn14", "electron_barrier_eV": 1.28, "hole_barrier_eV": 0.68, "interface_energy_J_per_m2": 0.61, "k_mesh": [4, 4, 1], "largest_force_eV_per_angstrom": 0.036, "relaxation_settled": true, "thickest_mixed_layer_angstrom": 0.0, "contact_atoms": 26, "contact_atoms_over_3.6_angstrom_from_the_semiconductors": 18, "structure_from_the_learned_potential": {"lattice_angstrom": [[4.324, 4.324, 0.0], [-4.324, 4.324, 0.0], [-0.009, 4.299, 38.176]], "species": ["In", "In", "In", "In", "Pt", "Pt", "Te", "Te", "Zn", "Zn", "Te", "Te", "Zn", "Zn", "Te", "Te", "Zn", "Zn", "Te", "Te", "Zn", "Zn", "Te", "Te", "Zn", "Zn", "Te", "Te", "Zn", "Zn", "Te", "Te", "Zn", "Zn", "Te", "Te", "Pt", "Pt", "In", "In", "In", "In", "Pt", "Pt", "In", "In", "In", "In", "Pt", "Pt", "In", "In", "In", "In", "Pt", "Pt"], "cartesian_positions_angstrom": [[-2.156, 4.331, -13.219], [2.168, 4.331, -13.219], [0.006, 2.168, -13.19], [0.006, 6.492, -13.19], [-2.155, 2.169, -11.575], [-2.155, 6.492, -11.575], [2.162, 4.333, -9.939], [-2.162, 4.332, -9.939], [0.001, 4.326, -8.405], [0.0, 0.002, -8.405], [0.0, 2.165, -6.876], [0.001, 6.488, -6.876], [2.162, 6.486, -5.35], [2.162, 2.162, -5.35], [-2.162, 4.324, -3.822], [2.162, 4.324, -3.822], [4.324, 4.324, -2.293], [0.0, 4.324, -2.293], [0.0, 2.162, -0.764], [0.0, 6.486, -0.764], [2.162, 6.486, 0.764], [2.162, 2.162, 0.764], [-2.162, 4.324, 2.293], [2.162, 4.324, 2.293], [4.324, 4.324, 3.822], [0.0, 4.324, 3.822], [0.0, 2.162, 5.35], [0.0, 6.486, 5.35], [2.162, 6.483, 6.878], [2.162, 2.159, 6.877], [-2.166, 4.32, 8.407], [2.158, 4.319, 8.407], [4.318, 4.32, 9.936], [-0.005, 4.32, 9.936], [0.006, 6.48, 11.471], [0.007, 2.156, 11.471], [2.168, 6.463, 13.104], [-2.156, 6.463, 13.104], [2.166, 4.301, 14.715], [-2.157, 4.301, 14.715], [0.007, 6.46, 14.752], [0.007, 2.137, 14.752], [0.003, 4.297, 16.459], [0.003, 8.621, 16.459], [0.002, 6.462, 18.151], [0.002, 2.138, 18.151], [2.164, 4.301, 18.153], [-2.16, 4.301, 18.153], [2.162, 6.462, 19.855], [-2.161, 6.462, 19.855], [-2.162, 4.302, 21.554], [2.162, 4.302, 21.554], [0.0, 2.142, 21.554], [0.0, 6.466, 21.554], [-0.002, 4.303, 23.25], [-0.002, 8.627, 23.25]]}, "structure_relaxed_in_r2scan": {"lattice_angstrom": [[4.324, 4.324, 0.0], [-4.324, 4.324, 0.0], [-0.012, 4.287, 38.078]], "species": ["In", "In", "In", "In", "Pt", "Pt", "Te", "Te", "Zn", "Zn", "Te", "Te", "Zn", "Zn", "Te", "Te", "Zn", "Zn", "Te", "Te", "Zn", "Zn", "Te", "Te", "Zn", "Zn", "Te", "Te", "Zn", "Zn", "Te", "Te", "Zn", "Zn", "Te", "Te", "Pt", "Pt", "In", "In", "In", "In", "Pt", "Pt", "In", "In", "In", "In", "Pt", "Pt", "In", "In", "In", "In", "Pt", "Pt"], "cartesian_positions_angstrom": [[-2.156, 4.337, -13.199], [2.168, 4.337, -13.199], [0.005, 2.175, -13.201], [0.005, 6.499, -13.201], [-2.157, 2.175, -11.53], [-2.157, 6.499, -11.53], [2.163, 4.337, -9.92], [-2.161, 4.337, -9.92], [0.001, 4.331, -8.402], [0.001, 0.007, -8.402], [0.0, 2.168, -6.877], [0.0, 6.492, -6.877], [2.162, 6.486, -5.35], [2.162, 2.162, -5.35], [-2.162, 4.324, -3.822], [2.162, 4.324, -3.822], [4.324, 4.324, -2.293], [0.0, 4.324, -2.293], [0.0, 2.162, -0.764], [0.0, 6.486, -0.764], [2.162, 6.486, 0.764], [2.162, 2.162, 0.764], [-2.162, 4.324, 2.293], [2.162, 4.324, 2.293], [4.324, 4.324, 3.822], [0.0, 4.324, 3.822], [0.0, 2.162, 5.35], [0.0, 6.486, 5.35], [2.162, 6.482, 6.885], [2.162, 2.159, 6.885], [-2.165, 4.32, 8.417], [2.159, 4.32, 8.417], [4.32, 4.319, 9.947], [-0.004, 4.319, 9.947], [-0.002, 6.48, 11.471], [-0.002, 2.156, 11.471], [2.16, 6.466, 13.088], [-2.164, 6.466, 13.088], [2.158, 4.303, 14.763], [-2.165, 4.303, 14.763], [-0.003, 6.461, 14.76], [-0.003, 2.138, 14.76], [-0.004, 4.299, 16.419], [-0.004, 8.622, 16.419], [-0.005, 6.46, 18.119], [-0.005, 2.137, 18.119], [2.158, 4.299, 18.155], [-2.166, 4.299, 18.155], [2.157, 6.461, 19.826], [-2.167, 6.461, 19.826], [-2.168, 4.3, 21.531], [2.156, 4.3, 21.531], [-0.006, 2.138, 21.496], [-0.005, 6.462, 21.496], [-0.006, 4.3, 23.226], [-0.006, 8.624, 23.226]]}}, {"contact_face": "(100)", "contact_strains_percent": [-4.5, -4.5], "area_angstrom2": 93.5, "formula": "In46Pt20Te46Zn40", "electron_barrier_eV": 1.27, "hole_barrier_eV": 0.69, "interface_energy_J_per_m2": 0.81, "rough_electron_barriers_at_the_semiconductors_upper_and_lower_faces_from_the_field_in_its_middle_eV": [1.38, 1.15], "k_mesh": [4, 4, 1], "largest_force_eV_per_angstrom": 0.039, "relaxation_settled": true, "thickest_mixed_layer_angstrom": 0.4, "contact_atoms": 66, "contact_atoms_over_3.6_angstrom_from_the_semiconductors": 47, "structure_from_the_learned_potential": {"lattice_angstrom": [[4.324, 8.647, 0.0], [-8.647, 4.324, 0.0], [-5.058, -1.894, 42.746]], "species": ["Pt", "Pt", "Pt", "Pt", "Pt", "In", "In", "In", "In", "In", "In", "In", "In", "Te", "Te", "Te", "Te", "Te", "Zn", "Zn", "Zn", "Zn", "Zn", "Te", "Te", "Te", "Te", "Te", "Zn", "Zn", "Zn", "Zn", "Zn", "Te", "Te", "Te", "Te", "Te", "Zn", "Zn", "Zn", "Zn", "Zn", "Te", "Te", "Te", "Te", "Te", "Zn", "Zn", "Zn", "Zn", "Zn", "Te", "Te", "Te", "Te", "Te", "Zn", "Zn", "Zn", "Zn", "Zn", "Te", "Te", "Te", "Te", "Te", "Zn", "Zn", "Zn", "Zn", "Zn", "Te", "Te", "Te", "Te", "Te", "Zn", "Zn", "Zn", "Zn", "Zn", "Te", "Te", "Te", "Te", "Te", "Zn", "Zn", "Zn", "Zn", "Zn", "Te", "Te", "Te", "Te", "Te", "In", "In", "In", "In", "In", "Te", "In", "In", "In", "Pt", "Pt", "Pt", "Pt", "Pt", "In", "In", "In", "In", "In", "In", "In", "In", "In", "In", "Pt", "Pt", "Pt", "Pt", "Pt", "In", "In", "In", "In", "In", "In", "In", "In", "In", "In", "Pt", "Pt", "Pt", "Pt", "Pt", "In", "In", "In", "In", "In", "In", "In", "In", "In", "In"], "cartesian_positions_angstrom": [[-3.499, 6.133, -16.966], [-0.785, 2.503, -16.969], [0.016, 8.645, -17.052], [-6.761, 3.595, -16.85], [-6.177, 9.371, -16.85], [1.894, 7.247, -15.487], [-1.493, 7.008, -15.503], [-1.856, 10.042, -15.483], [-2.79, 1.628, -15.501], [-4.866, 4.624, -15.204], [0.573, 4.02, -15.205], [0.093, 0.25, -15.15], [-4.377, 8.393, -15.156], [0.021, 6.299, -13.082], [-4.333, 2.348, -13.085], [-4.319, 10.812, -13.052], [-4.445, 6.498, -12.932], [0.134, 2.15, -12.929], [-2.169, 6.445, -11.533], [-2.144, 2.206, -11.531], [2.245, 6.492, -11.48], [-2.235, 10.818, -11.48], [-6.479, 6.492, -11.285], [-2.14, 8.624, -9.998], [2.148, 8.679, -9.994], [-2.158, 4.326, -9.947], [2.156, 4.375, -9.884], [-6.47, 4.284, -9.884], [0.002, 8.649, -8.426], [-4.289, 8.655, -8.407], [4.298, 8.645, -8.406], [-4.302, 4.312, -8.375], [-0.013, 4.339, -8.376], [0.004, 10.794, -6.88], [-4.319, 6.491, -6.888], [-4.323, 10.811, -6.884], [-0.004, 2.161, -6.888], [-0.003, 6.504, -6.881], [2.162, 6.486, -5.35], [-2.162, 2.162, -5.35], [-2.162, 6.486, -5.35], [-2.162, 10.809, -5.35], [-6.486, 6.486, -5.35], [2.162, 8.647, -3.822], [-2.162, 4.324, -3.822], [-2.162, 8.647, -3.822], [-6.486, 4.324, -3.822], [-6.486, 8.647, -3.822], [-4.324, 8.647, -2.293], [0.0, 0.0, -2.293], [0.0, 4.324, -2.293], [0.0, 8.647, -2.293], [-4.324, 4.324, -2.293], [-4.324, 10.809, -0.764], [0.0, 2.162, -0.764], [0.0, 6.486, -0.764], [0.0, 10.809, -0.764], [-4.324, 6.486, -0.764], [-2.162, 6.486, 0.764], [-2.162, 10.809, 0.764], [-6.486, 6.486, 0.764], [2.162, 6.486, 0.764], [-2.162, 2.162, 0.764], [-2.162, 8.647, 2.293], [-6.486, 4.324, 2.293], [-6.486, 8.647, 2.293], [2.162, 8.647, 2.293], [-2.162, 4.324, 2.293], [0.0, 4.324, 3.822], [0.0, 8.647, 3.822], [-4.324, 4.324, 3.822], [-4.324, 8.647, 3.822], [-8.647, 4.324, 3.822], [0.0, 6.486, 5.35], [0.0, 10.809, 5.35], [-4.324, 6.486, 5.35], [-4.324, 10.809, 5.35], [0.0, 2.162, 5.35], [-6.484, 6.494, 6.87], [2.167, 6.431, 6.863], [-2.166, 2.185, 6.865], [-2.161, 6.489, 6.88], [-2.167, 10.822, 6.879], [2.153, 8.62, 8.307], [-2.231, 8.657, 8.409], [-6.443, 4.352, 8.412], [-2.124, 4.334, 8.424], [2.146, 4.291, 8.469], [-0.026, 0.033, 9.815], [-0.006, 8.624, 9.845], [-4.291, 4.398, 9.973], [-4.359, 8.536, 10.024], [0.016, 4.288, 10.068], [-3.893, 2.136, 11.21], [-0.362, 6.534, 11.344], [-4.404, 10.882, 11.352], [0.071, 2.02, 11.527], [-4.336, 6.444, 11.748], [-6.59, 5.711, 13.674], [-2.868, 11.079, 13.854], [-0.2, 10.233, 13.87], [2.996, 7.463, 13.888], [-2.976, 8.098, 14.029], [1.994, 4.486, 14.074], [-1.418, 2.222, 14.058], [-3.156, 4.606, 14.093], [0.023, 6.824, 14.128], [-5.479, 3.87, 15.376], [1.443, 8.881, 15.449], [-4.613, 9.743, 15.586], [0.67, 2.828, 15.69], [-2.001, 6.333, 15.764], [-2.862, 11.086, 17.211], [-1.138, 1.531, 17.26], [-3.792, 5.025, 17.32], [-6.291, 8.482, 17.387], [-0.227, 7.663, 17.343], [-6.747, 5.415, 17.324], [-0.697, 4.565, 17.32], [-3.321, 8.066, 17.394], [2.754, 7.198, 17.288], [0.14, 10.687, 17.143], [-5.05, 6.727, 19.077], [1.045, 5.889, 19.01], [-1.541, 9.39, 18.972], [-4.161, 12.793, 19.003], [-2.491, 3.252, 18.956], [-6.809, 5.475, 20.751], [-0.73, 4.576, 20.617], [-3.261, 8.029, 20.713], [2.771, 7.18, 20.694], [0.143, 10.644, 20.7], [-6.32, 8.498, 20.761], [-0.284, 7.601, 20.688], [-2.866, 11.07, 20.661], [-1.143, 1.579, 20.671], [-3.751, 4.986, 20.73], [-4.529, 9.807, 22.411], [1.454, 8.909, 22.34], [-5.537, 3.686, 22.415], [0.505, 2.968, 22.432], [-1.953, 6.209, 22.419], [-6.328, 8.569, 24.068], [-0.219, 7.56, 24.065], [-2.874, 11.072, 24.273], [-1.212, 1.612, 24.077], [-3.751, 4.933, 24.069], [2.787, 7.239, 24.044], [0.111, 10.581, 24.046], [-6.817, 5.498, 24.0], [-0.719, 4.592, 24.403], [-3.261, 7.999, 24.001]]}, "structure_relaxed_in_r2scan": {"lattice_angstrom": [[4.324, 8.647, 0.0], [-8.647, 4.324, 0.0], [-5.048, -1.916, 42.814]], "species": ["Pt", "Pt", "Pt", "Pt", "Pt", "In", "In", "In", "In", "In", "In", "In", "In", "Te", "Te", "Te", "Te", "Te", "Zn", "Zn", "Zn", "Zn", "Zn", "Te", "Te", "Te", "Te", "Te", "Zn", "Zn", "Zn", "Zn", "Zn", "Te", "Te", "Te", "Te", "Te", "Zn", "Zn", "Zn", "Zn", "Zn", "Te", "Te", "Te", "Te", "Te", "Zn", "Zn", "Zn", "Zn", "Zn", "Te", "Te", "Te", "Te", "Te", "Zn", "Zn", "Zn", "Zn", "Zn", "Te", "Te", "Te", "Te", "Te", "Zn", "Zn", "Zn", "Zn", "Zn", "Te", "Te", "Te", "Te", "Te", "Zn", "Zn", "Zn", "Zn", "Zn", "Te", "Te", "Te", "Te", "Te", "Zn", "Zn", "Zn", "Zn", "Zn", "Te", "Te", "Te", "Te", "Te", "In", "In", "In", "In", "In", "Te", "In", "In", "In", "Pt", "Pt", "Pt", "Pt", "Pt", "In", "In", "In", "In", "In", "In", "In", "In", "In", "In", "Pt", "Pt", "Pt", "Pt", "Pt", "In", "In", "In", "In", "In", "In", "In", "In", "In", "In", "Pt", "Pt", "Pt", "Pt", "Pt", "In", "In", "In", "In", "In", "In", "In", "In", "In", "In"], "cartesian_positions_angstrom": [[-3.492, 6.143, -16.98], [-0.808, 2.533, -17.008], [0.0, 8.655, -17.064], [-6.769, 3.579, -16.878], [-6.19, 9.412, -16.871], [1.857, 7.262, -15.481], [-1.492, 6.991, -15.51], [-1.844, 10.042, -15.49], [-2.776, 1.629, -15.51], [-4.848, 4.628, -15.228], [0.551, 4.023, -15.226], [0.083, 0.217, -15.147], [-4.397, 8.369, -15.194], [0.011, 6.3, -13.061], [-4.313, 2.345, -13.08], [-4.3, 10.793, -13.033], [-4.452, 6.504, -12.927], [0.148, 2.139, -12.936], [-2.184, 6.447, -11.522], [-2.124, 2.204, -11.529], [2.264, 6.481, -11.467], [-2.23, 10.82, -11.461], [-6.475, 6.487, -11.279], [-2.14, 8.623, -9.987], [2.153, 8.677, -9.991], [-2.155, 4.323, -9.942], [2.156, 4.37, -9.87], [-6.468, 4.282, -9.867], [0.006, 8.648, -8.435], [-4.287, 8.652, -8.411], [4.297, 8.645, -8.41], [-4.298, 4.307, -8.377], [-0.014, 4.342, -8.378], [0.005, 10.79, -6.874], [-4.316, 6.488, -6.881], [-4.323, 10.81, -6.879], [-0.006, 2.162, -6.881], [-0.002, 6.506, -6.874], [2.162, 6.486, -5.35], [-2.162, 2.162, -5.35], [-2.162, 6.486, -5.35], [-2.162, 10.809, -5.35], [-6.486, 6.486, -5.35], [2.162, 8.647, -3.822], [-2.162, 4.324, -3.822], [-2.162, 8.647, -3.822], [-6.486, 4.324, -3.822], [-6.486, 8.647, -3.822], [-4.324, 8.647, -2.293], [0.0, 0.0, -2.293], [0.0, 4.324, -2.293], [0.0, 8.647, -2.293], [-4.324, 4.324, -2.293], [-4.324, 10.809, -0.764], [0.0, 2.162, -0.764], [0.0, 6.486, -0.764], [0.0, 10.809, -0.764], [-4.324, 6.486, -0.764], [-2.162, 6.486, 0.764], [-2.162, 10.809, 0.764], [-6.486, 6.486, 0.764], [2.162, 6.486, 0.764], [-2.162, 2.162, 0.764], [-2.162, 8.647, 2.293], [-6.486, 4.324, 2.293], [-6.486, 8.647, 2.293], [2.162, 8.647, 2.293], [-2.162, 4.324, 2.293], [0.0, 4.324, 3.822], [0.0, 8.647, 3.822], [-4.324, 4.324, 3.822], [-4.324, 8.647, 3.822], [-8.647, 4.324, 3.822], [0.0, 6.486, 5.35], [0.0, 10.809, 5.35], [-4.324, 6.486, 5.35], [-4.324, 10.809, 5.35], [0.0, 2.162, 5.35], [-6.486, 6.493, 6.873], [2.169, 6.429, 6.87], [-2.167, 2.18, 6.874], [-2.16, 6.481, 6.881], [-2.166, 10.816, 6.885], [2.161, 8.615, 8.31], [-2.228, 8.644, 8.394], [-6.456, 4.351, 8.399], [-2.128, 4.331, 8.416], [2.144, 4.288, 8.461], [-0.024, 0.011, 9.828], [-0.008, 8.595, 9.827], [-4.305, 4.378, 9.946], [-4.353, 8.544, 10.001], [0.016, 4.282, 10.056], [-3.909, 2.118, 11.17], [-0.398, 6.52, 11.339], [-4.384, 10.859, 11.36], [0.055, 2.023, 11.524], [-4.355, 6.429, 11.732], [-6.596, 5.699, 13.692], [-2.855, 11.094, 13.874], [-0.162, 10.314, 13.86], [3.05, 7.54, 13.922], [-2.988, 8.105, 13.994], [2.042, 4.501, 14.045], [-1.412, 2.221, 14.062], [-3.136, 4.616, 14.061], [0.055, 6.8, 14.112], [-5.442, 3.876, 15.402], [1.392, 8.883, 15.464], [-4.588, 9.757, 15.6], [0.668, 2.848, 15.662], [-2.014, 6.357, 15.739], [-2.86, 11.101, 17.231], [-1.137, 1.536, 17.226], [-3.788, 5.039, 17.315], [-6.295, 8.492, 17.377], [-0.24, 7.656, 17.348], [-6.752, 5.432, 17.304], [-0.703, 4.568, 17.311], [-3.329, 8.07, 17.398], [2.743, 7.212, 17.293], [0.138, 10.681, 17.166], [-5.06, 6.732, 19.065], [1.042, 5.9, 19.002], [-1.561, 9.386, 18.985], [-4.164, 12.815, 18.994], [-2.478, 3.257, 18.945], [-6.804, 5.473, 20.773], [-0.726, 4.578, 20.64], [-3.273, 8.026, 20.742], [2.773, 7.187, 20.699], [0.148, 10.641, 20.697], [-6.33, 8.495, 20.786], [-0.286, 7.604, 20.712], [-2.874, 11.082, 20.683], [-1.148, 1.573, 20.698], [-3.752, 4.987, 20.736], [-4.546, 9.815, 22.434], [1.452, 8.906, 22.381], [-5.514, 3.685, 22.434], [0.509, 2.953, 22.457], [-1.965, 6.215, 22.445], [-6.319, 8.552, 24.104], [-0.233, 7.561, 24.127], [-2.873, 11.077, 24.278], [-1.204, 1.597, 24.141], [-3.755, 4.937, 24.105], [2.788, 7.23, 24.103], [0.12, 10.588, 24.098], [-6.815, 5.489, 24.041], [-0.726, 4.581, 24.414], [-3.275, 8.003, 24.049]]}}], "notes_on_the_results": {"notes": ["in cells 1 and 2 the two interfaces together are rich in the semiconductor's anions, as the search could choose among a face's endings and add atoms; a real contact with fewer to draw on could have another barrier", "the search could add or remove atoms at the chemical potentials given, as if from a reservoir, and the interface energy includes what that gained; had the two crystals been their only source, with pure elements left over, the same cells would give 1.29 J/m², or less if those elements reacted in turn", "the calculated gap is 0.2 to 0.4 eV narrower than the measured one"]}, "run_times": ["structure search with the learned potential PET-MAD, 2 runs (56 to 152 atoms): 349 to 887 s each on 16 vCPUs (AMD EPYC).", "r²SCAN relaxation in our DFT code, 2 runs (56 to 152 atoms): 46 to 217 s each on 16 vCPUs (AMD EPYC, Intel Xeon).", "r²SCAN single point in our DFT code (56 atoms): 100 s on 16 vCPUs (AMD EPYC).", "r²SCAN single point in our DFT code (152 atoms): 181 s on 60 vCPUs (AMD EPYC)."]}